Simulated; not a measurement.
{"series": "CCHC(CHC)CHC* → CCHCCHC* + CHC*, on the clean faces of conductors", "what_changes": "the face", "about": "These values are gathered from the members' own records, and the series may have further members that aren't given here. A pair of members is compared in the methods that have both. The methods disagree on it if two put it in opposite orders, each by more than any stated margin, and it's otherwise too close to tell if one is within that margin. Signs are counted likewise. A percentage is null where the mean size is within the margin. Agreement between methods doesn't show that they're right.", "quantities": [{"quantity": "the reaction's energy, in eV", "methods_and_checks": ["Plane-wave PAW DFT. rev-vdW-DF2 made the structures and vibrations, from starts that learned potentials proposed, and r²SCAN+rVV10, optB88-vdW and RPBE are single points on those structures. optB88-vdW is close kin to rev-vdW-DF2, so their agreement shows little, and RPBE has no dispersion, so it binds large fragments too weakly. A star marks what is adsorbed. Each fragment is alone in its cell on a clean face, where a film that grows is crowded and rough. Energies are electronic, with no zero-point energy unless they say so. Against 9 binding energies of H, O and small molecules on Ru, Rh and Ir, derived from measurements, the mean absolute error was 0.33 eV (29% of the mean size) in rev-vdW-DF2, 0.49 (43%) in r²SCAN+rVV10, 0.33 (29%) in optB88-vdW and 0.29 (25%) in RPBE. In rev-vdW-DF2, all of them were too strong. RPBE's error is mostly that of NH₃ and two alkanes, which it binds too weakly or not at all. In rev-vdW-DF2, 7 differences between them of over 0.2 eV (0.61 on average) were 25% off, and 100% had the right sign. So rev-vdW-DF2 missed our pass mark (0.2 eV and 25%, with differences under 50% off and 85% right in sign). Trends between faces are barely tested. No measured case had a halogen, a precursor or a large ligand, or was on Mo or a compound."], "members": [{"member": "Co(0001)", "note": "CCHC(CHC)CHC* changes the cell's moment by -6.0 μB in rev-vdW-DF2, but by -2.5 in r²SCAN+rVV10, so their magnetic states may differ. CCHCCHC* changes the cell's moment by -4.6 μB in rev-vdW-DF2, but by -2.6 in r²SCAN+rVV10, so their magnetic states may differ.", "rev-vdW-DF2": 0.24, "r²SCAN+rVV10": 0.23, "optB88-vdW": 0.25, "RPBE": 0.2}, {"member": "Ni(111)", "rev-vdW-DF2": 0.28, "r²SCAN+rVV10": 0.22, "optB88-vdW": 0.31, "RPBE": 0.24}], "agreement": {"margin": 0.05, "all methods but RPBE": {"on_each_member's_sign": {"agree": 2, "disagree": 0}, "on_each_pair's_order": {"agree": 0, "disagree": 0, "too_close_to_tell": 1}}, "all methods": {"on_each_member's_sign": {"agree": 2, "disagree": 0}, "on_each_pair's_order": {"agree": 0, "disagree": 0, "too_close_to_tell": 1}}, "r²SCAN+rVV10 against rev-vdW-DF2": {"on_each_member's_sign": {"agree": 2, "disagree": 0}, "on_each_pair's_order": {"agree": 0, "disagree": 0, "too_close_to_tell": 1}, "mean_difference": -0.035, "mean_absolute_difference_as_percent_of_the_mean_size": 13.5, "mean_absolute_difference_in_changes_between_members_as_percent_of_their_mean_size": null}, "optB88-vdW against rev-vdW-DF2": {"on_each_member's_sign": {"agree": 2, "disagree": 0}, "on_each_pair's_order": {"agree": 0, "disagree": 0, "too_close_to_tell": 1}, "mean_difference": 0.02, "mean_absolute_difference_as_percent_of_the_mean_size": 7.7, "mean_absolute_difference_in_changes_between_members_as_percent_of_their_mean_size": null}, "RPBE against rev-vdW-DF2": {"on_each_member's_sign": {"agree": 2, "disagree": 0}, "on_each_pair's_order": {"agree": 0, "disagree": 0, "too_close_to_tell": 1}, "mean_difference": -0.04, "mean_absolute_difference_as_percent_of_the_mean_size": 15.4, "mean_absolute_difference_in_changes_between_members_as_percent_of_their_mean_size": null}}}, {"quantity": "the barrier, as the rise from the reactants to the highest of them, the top and the products, in eV", "methods_and_checks": ["Plane-wave PAW DFT. rev-vdW-DF2 made the structures and vibrations, from starts that learned potentials proposed, and r²SCAN+rVV10, optB88-vdW and RPBE are single points on those structures. optB88-vdW is close kin to rev-vdW-DF2, so their agreement shows little, and RPBE has no dispersion, so it binds large fragments too weakly. A star marks what is adsorbed. Each fragment is alone in its cell on a clean face, where a film that grows is crowded and rough. Energies are electronic, with no zero-point energy unless they say so. Against 15 barriers of small molecules on Ru, Rh, Ir and NiAl, derived from measurements (three are those of functionals that match molecular beams, one of them RPBE), the mean absolute error was 0.41 eV (46% of the mean size) in rev-vdW-DF2, 0.50 (55%) in r²SCAN+rVV10, 0.35 (39%) in optB88-vdW and 0.16 (18%) in RPBE. On average rev-vdW-DF2 put the 7 from the gas 0.56 eV (77%) too low, the 5 splittings on the surface 0.29 eV (31%) too low and the 3 recombinations 0.28 eV (22%) too high. In rev-vdW-DF2, 29 differences between them of over 0.2 eV (0.87 on average) were 58% off, and 86% had the right sign. So rev-vdW-DF2 missed our pass mark (0.2 eV and 25%, with differences under 50% off and 85% right in sign). RPBE met it. Trends between faces are barely tested. No measured case had a halogen, a precursor or a large ligand, or was on Mo or a silicide."], "members": [{"member": "Co(0001)", "note": "CCHC(CHC)CHC* changes the cell's moment by -6.0 μB in rev-vdW-DF2, but by -2.5 in r²SCAN+rVV10, so their magnetic states may differ. CCHCCHC* changes the cell's moment by -4.6 μB in rev-vdW-DF2, but by -2.6 in r²SCAN+rVV10, so their magnetic states may differ. The top changes the cell's moment by -6.2 μB in rev-vdW-DF2, but by -3.0 in r²SCAN+rVV10, so their magnetic states may differ.", "rev-vdW-DF2": 1.1, "r²SCAN+rVV10": 1.2, "optB88-vdW": 1.14, "RPBE": 1.16}, {"member": "Ni(111)", "rev-vdW-DF2": 1.26, "r²SCAN+rVV10": 1.18, "optB88-vdW": 1.31, "RPBE": 1.29}], "agreement": {"margin": 0.05, "all methods but RPBE": {"on_each_member's_sign": {"agree": 2, "disagree": 0}, "on_each_pair's_order": {"agree": 0, "disagree": 0, "too_close_to_tell": 1}}, "all methods": {"on_each_member's_sign": {"agree": 2, "disagree": 0}, "on_each_pair's_order": {"agree": 0, "disagree": 0, "too_close_to_tell": 1}}, "r²SCAN+rVV10 against rev-vdW-DF2": {"on_each_member's_sign": {"agree": 2, "disagree": 0}, "on_each_pair's_order": {"agree": 0, "disagree": 0, "too_close_to_tell": 1}, "mean_difference": 0.01, "mean_absolute_difference_as_percent_of_the_mean_size": 7.6, "mean_absolute_difference_in_changes_between_members_as_percent_of_their_mean_size": 112.5}, "optB88-vdW against rev-vdW-DF2": {"on_each_member's_sign": {"agree": 2, "disagree": 0}, "on_each_pair's_order": {"agree": 1, "disagree": 0}, "mean_difference": 0.045, "mean_absolute_difference_as_percent_of_the_mean_size": 3.8, "mean_absolute_difference_in_changes_between_members_as_percent_of_their_mean_size": 6.3}, "RPBE against rev-vdW-DF2": {"on_each_member's_sign": {"agree": 2, "disagree": 0}, "on_each_pair's_order": {"agree": 1, "disagree": 0}, "mean_difference": 0.045, "mean_absolute_difference_as_percent_of_the_mean_size": 3.8, "mean_absolute_difference_in_changes_between_members_as_percent_of_their_mean_size": 18.7}}}]}